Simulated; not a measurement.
{"formula": "Hg2SeO2F2", "space_group": "P2/c", "property": "refractive index and optical absorption", "method": {"name": "r²SCAN+rVV10 by independent particles, moved to HSE06's gap, without excitons, local fields, phonons or spin–orbit coupling", "program": "dft", "known_error": "In our tests on 54 crystals with direct gaps over 1.2 eV, it missed the refractive index measured below the gap by 3% on average, while Abbe numbers were about a quarter too high, and absorption near the edge was often only half the measured."}, "notes": ["Local fields would lower the index and the absorption most for light polarised perpendicular to its chains. If p, d or f levels of Hg form a band edge, spin–orbit coupling mixes them, which can brighten a weak or forbidden transition, though not one that parity forbids, and can shrink the spread between polarisations.", "Coordinates of k are in the reciprocal axes of the conventional cell.", "The remaining notes are on the crystal's structure and ground state.", "The gap in r²SCAN+rVV10 is typically 20 to 30% too narrow, by our tests."], "values": {"refractive_index_at_long_wavelengths": 2.03, "electronic_permittivity": 4.11, "refractive_index_at_589_nm": 2.09, "refractive_index_at_589_nm_by_polarisation": {"along b": 1.91, "at 17° from c": 2.0, "at 14° from a": 2.35}, "birefringence_at_long_wavelengths": 0.378, "birefringence_at_589_nm": 0.437, "abbe_number": 21, "onset_of_direct_absorption_at_1_per_μm_eV": 4.62, "onset_above_band_gap_eV": 0.29, "onset_of_direct_absorption_at_10_per_μm_eV": 4.74, "direct_absorption_at_589_nm_per_μm": 0, "efficiency_of_an_ideal_solar_cell_0.5_μm_thick_by_direct_absorption_percent": 0.0}, "structure": {"cell": {"a": 6.556, "b": 4.712, "c": 7.858, "beta": 92.67}, "sites": [["Hg", "4g", 0.3259, 0.0913, 0.0351], ["Se", "2e", 0, 0.4681, 0.25], ["O", "4g", 0.027, 0.2365, 0.0872], ["F", "4g", 0.2918, 0.4695, 0.2988]], "relaxed_in": "r²SCAN+rVV10", "starting_structure": "a calculated one, made by putting other elements into a structure from the Materials Project or the Crystallography Open Database and relaxing it with the learned potential PET-OMat"}, "ground_state": {"method": "r²SCAN+rVV10", "program": "dft", "energy_above_hull_meV_per_atom": 27, "magnetic_order": "none"}, "notes_on_the_results": {"notes": ["Every transition is moved up by 0.77 eV, which makes the least direct gap 4.36 eV, as in HSE06. The band gap in HSE06 is 4.33 eV, and without phonons nothing is absorbed between the two.", "The transition across r²SCAN+rVV10's least direct gap, at the zone-boundary point k = (0.5, 0.5, 0), is weak: its Kane energy 2|p|²/m is 0.12 eV, as a mean over polarisations. The first transition at that point whose mean Kane energy is 1 eV or more lies 0.46 eV higher.", "Some polarisation reaches 1 per μm at 4.46 eV, and at 4.65 eV all of them do, a spread of 0.19 eV. The first polarisation lies along b and the last at 30° from a, 90° apart. In between, the strongest absorption falls back to 1.4 per μm, at 4.60 eV.", "Up to 11 eV, the mean ε₂, smoothed by 0.1 eV, has peaks of 7.3 at 5.0 eV and 4.7 at 7.5 eV.", "The onsets share the error of HSE06's gap. In our tests on crystals other than halides to which it gave 4 to 6 eV, HSE06 missed 14 measured band gaps by 0.4 eV on average, nearly always too narrow, and 28 edges of absorption by as much, either way."]}, "run_times": {"this_property": ["HSE06 single point with band energies (14 atoms, 24 k-points, bands at 5 k-points): 19 s on 16 vCPUs (Intel Xeon).", "r²SCAN+rVV10 single point with independent-particle optics (14 atoms, 72 k-points, 36-point k-mesh for the optics, 131 bands, k·p interpolation between the k-points): 66 s on 4 vCPUs (Intel Xeon).", "r²SCAN+rVV10 single point with independent-particle optics (14 atoms, 72 k-points, 1 k-point for the optics, 27 empty bands): 35 s on 4 vCPUs (Intel Xeon).", "Together these used 12 vCPU-minutes."]}}